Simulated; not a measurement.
{"formula": "SrIn2F6", "space_group": "C2/c", "property": "relaxed structure and formation energy", "method": {"name": "r²SCAN", "program": "dft", "known_error": "On oxides and halides in our tests, it missed measured formation enthalpies by 0.07 eV per atom and volumes by 1% on average. Its competing phases and elements may have used any of our builds. Put on one zero, their energies agreed within 0.13 meV per atom in nine of ten, but about one magnetic run in fifty ended in another state."}, "notes": ["A learned potential took the relaxation's first steps, and DFT finished it. No distortion of lower symmetry was looked for, except any that an order of spins or orbitals brings, so the crystal may be unstable against one.", "The hull is built from a list of measured and predicted phases of these elements, in the same method. Most of those were relaxed by a learned potential and then loosely by DFT, which in a few left the potential's cell as it was.", "A label such as F1 counts that element's sites, in the structure's order.", "The formation energy is relative to fcc Sr (ferromagnetic in r²SCAN, unlike the real metal; the moments lower that metal by about 8 meV per Sr atom), tetragonal In and F₂ molecules.", "Our list of phases has no other structure of this formula, so none was compared.", "The gap of a halide in r²SCAN is typically 25 to 35% too narrow, by our tests."], "caution": "Some of these results are doubtful; see the notes after them.", "values": {"formation_energy_eV_per_atom": -3.007, "energy_above_hull_meV_per_atom": 91, "cohesive_energy_eV_per_atom": 4.33, "band_gap_eV": 3.18, "gap_is_direct": false, "least_direct_gap_eV": 3.22, "density_g_per_cm3": 3.91, "volume_Å3_per_atom": 20.34, "magnetic_order": "none", "dimensions_of_bonding": 3, "is_polar": false, "nearest_neighbours_Å": {"In–F": 2.08, "Sr–F": 2.42}, "neighbours": {"Sr": "8 F (2 at 2.42, 4 at 2.44 and 2 at 2.70 Å)", "In": "4 F (2 at 2.08, 1 at 2.19 and 1 at 2.22 Å) and 1 In at 2.74 Å [InF₄, all to one side, with angles of 76 to 126°]", "F1": "1 In at 2.08 Å and 2 Sr at 2.44 Å", "F2": "1 In at 2.08 Å and 1 Sr at 2.42 Å", "F3": "2 In at 2.19 and 2.22 Å (153° apart) and 1 Sr at 2.70 Å"}, "shortest_distances_of_other_pairs_Å": {"Sr–In": 3.77, "Sr–Sr": 3.98}, "lowest_mixture_of_other_formulas": [{"formula": "Sr2InF7", "space_group": "P2_1/c", "share_of_atoms": 0.556, "formation_energy_eV_per_atom": -3.703, "structure_is_from": "the Materials Project"}, {"formula": "InF2", "space_group": "C2/c", "share_of_atoms": 0.417, "formation_energy_eV_per_atom": -2.498, "structure_is_from": "Alexandria"}, {"formula": "In", "share_of_atoms": 0.028}], "energy_above_that_mixture_meV_per_atom": 91}, "structure": {"cell": {"a": 9.322, "b": 11.193, "c": 7.443, "beta": 109.47}, "sites": [["Sr", "4e", 0, 0.0627, 0.25], ["In", "8f", 0.1557, 0.4047, 0.3072], ["F", "8f", 0.1081, 0.0881, 0.595], ["F", "8f", 0.1841, 0.2214, 0.2917], ["F", "8f", 0.2118, 0.4879, 0.0733]], "relaxed_in": "r²SCAN", "before_relaxation": {"source": "a calculated one from the Alexandria database", "space_group": "C2/c", "cell": {"a": 9.509, "b": 11.346, "c": 7.632, "beta": 109.98}, "sites": [["Sr", "4e", 0, 0.0647, 0.25], ["In", "8f", 0.1536, 0.4082, 0.2984], ["F", "8f", 0.1106, 0.0844, 0.5957], ["F", "8f", 0.1757, 0.2251, 0.2756], ["F", "8f", 0.2088, 0.4915, 0.0711]]}}, "notes_on_the_results": {"notes": ["In a separate calculation of its elastic constants at 0 K, a strain lowered the structure's energy, so it came out mechanically unstable. These values are for it undistorted.", "Through its 8 F, Sr shares edges with 2 Sr and 4 In, and corners with 2 In. Through its 4 F, In shares edges with 2 Sr, and corners with 1 Sr and 2 In (In–F–In 153°).", "No moments survive from a start with parallel spins.", "The band gap is indirect, from Γ to a point near k = (0.65, 0, 0). The least direct gap lies at a point near k = (0.62, 0.03, −0.02). Here k is in the reciprocal axes of the conventional cell."]}, "run_times": {"relaxation_and_ground_state": ["The learned potential PET-MAD, first guess at the structure, which DFT may not use (18 atoms): 16 s on 4 vCPUs (AMD EPYC).", "r²SCAN single point (18 atoms, 24 k-points, spin-polarised): 18 s on 4 vCPUs (AMD EPYC).", "r²SCAN single point (18 atoms, 5×5×5 k-mesh): 9 s on 16 vCPUs (AMD EPYC).", "r²SCAN relaxation (18 atoms, 24 k-points, 8 steps): 10 s on 16 vCPUs (AMD EPYC).", "r²SCAN single point with band energies, 3 runs (18 atoms, 24 k-points): from 9 s (bands at 41 k-points) to 24 s (bands at 73 k-points) on 16 vCPUs, summing to 49 s.", "r²SCAN single point with band energies (18 atoms, 24 k-points, bands at 5 k-points): 13 s on 4 vCPUs (AMD EPYC).", "Together these used 21 vCPU-minutes."]}}